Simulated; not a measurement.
{"formula": "CaU2Si2O10(OH)2·5H2O", "space_group": "P2_1", "property": "a calculation that gave no result", "of": {"calculation": "Bader's analysis"}, "method": {"name": "Bader's analysis, for the crystal as relaxed in r²SCAN", "program": "dft"}, "notes": ["The remaining notes are on the crystal's structure and ground state.", "Where empty 5f levels set the gap, that in r²SCAN can be far narrower than a hybrid functional's, and we haven't tested it against measurement.", "With spin–orbit coupling a gap in r²SCAN is usually too narrow, so it needn't be nearer the real one than the gap without."], "caution": "The crystal's structure or ground state is in some doubt; see the notes after the results.", "structure": {"cell": {"a": 6.676, "b": 7.012, "c": 15.833, "beta": 97.88}, "sites": [["Ca", "2a", 0.2319, 0.0024, 0.2322], ["U", "2a", 0.3637, 0.1107, 0.9937], ["U", "2a", 0.3655, 0.0444, 0.4952], ["H", "2a", 0.03, 0.674, 0.3404], ["H", "2a", 0.0322, 0.4772, 0.6279], ["H", "2a", 0.0761, 0.6656, 0.1218], ["H", "2a", 0.1485, 0.6739, 0.8231], ["H", "2a", 0.1843, 0.4194, 0.7095], ["H", "2a", 0.1765, 0.8889, 0.71], ["H", "2a", 0.2147, 0.5722, 0.1972], ["H", "2a", 0.2647, 0.4039, 0.3061], ["H", "2a", 0.2837, 0.9401, 0.7999], ["H", "2a", 0.4198, 0.2628, 0.7932], ["H", "2a", 0.4332, 0.2432, 0.6959], ["H", "2a", 0.4583, 0.3511, 0.2652], ["Si", "2a", 0.1578, 0.5459, 0.4674], ["Si", "2a", 0.1582, 0.6098, 0.9628], ["O", "2a", 0.026, 0.0374, 0.477], ["O", "2a", 0.0276, 0.1134, 0.9826], ["O", "2a", 0.0407, 0.4279, 0.6869], ["O", "2a", 0.0672, 0.6035, 0.8603], ["O", "2a", 0.0769, 0.5502, 0.3639], ["O", "2a", 0.1516, 0.6928, 0.1782], ["O", "2a", 0.2642, 0.8363, 0.7583], ["O", "2a", 0.3105, 0.3464, 0.256], ["O", "2a", 0.3124, 0.3662, 0.482], ["O", "2a", 0.3147, 0.4351, 0.9901], ["O", "2a", 0.3146, 0.7197, 0.4956], ["O", "2a", 0.3147, 0.7879, 0.9805], ["O", "2a", 0.357, 0.026, 0.3799], ["O", "2a", 0.357, 0.1209, 0.8777], ["O", "2a", 0.375, 0.0936, 0.1091], ["O", "2a", 0.3807, 0.0656, 0.6103], ["O", "2a", 0.4424, 0.3356, 0.7426]], "relaxed_in": "r²SCAN", "starting_structure": "a calculated one from the Materials Project"}, "ground_state": {"method": "r²SCAN", "program": "dft", "energy_above_hull_meV_per_atom": 0, "magnetic_order": "none"}, "notes_on_the_results": {"notes": ["The DFT code has no result, since this run didn't finish.", "The remaining notes are on the crystal's structure and ground state.", "The ground state's band edges weren't searched for again with spin–orbit coupling, so its gap with that may be too wide."]}, "run_times": {"this_calculation": ["r²SCAN single point with Bader charges, stopped by an error, 3 runs (68 atoms, 60 k-points): 8.4 to 11 min each on 16 vCPUs (AMD EPYC), summing to 28 min."]}}